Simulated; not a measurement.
{"step": "CH3NCH2* → CH3NCH* + H*", "face": "ScSi(010)", "about": "Part of a network of reactions for the thermal atomic layer deposition of ScSi on itself. The slab was cut from the crystal at rev-vdW-DF2's lattice (a = 3.975, b = 9.870, c = 3.658 Å), and is 7.6 Å thick, with its lowest 50% of atoms held and Sc and Si outermost. In rev-vdW-DF2 it had the lowest surface energy of 26 endings of 9 low-index faces that aren't polar, each in its smallest cell, at chemical potentials midway between those of the film's equilibria with its two neighbouring solids. In rev-vdW-DF2's tests of this slab with Cl, CO and an adatom, a finer k-mesh than the energies' moved an energy of adsorption by up to 0.01 eV (0.6%), a wider cell (where the site was the same) by 0.007 eV (0.3%), and more held layers by 0.02 eV (1.1%), where the percentages are of those energies' mean size. Its low work function can bring the program's warning of density in the vacuum, but 7.5 Å more vacuum moved the energies of HN(CH₃)₂, CH₃ and Br by at most 0.001 eV (0.1% of their binding).", "method": "Plane-wave PAW DFT in our DFT code. rev-vdW-DF2 made the structures and vibrations, from starts that learned potentials proposed, and r²SCAN+rVV10, optB88-vdW and RPBE are single points on those structures. optB88-vdW is close kin to rev-vdW-DF2, so their agreement shows little, and RPBE has no dispersion, so it binds large fragments too weakly. A star marks what is adsorbed. Each fragment is alone in its cell on a clean face, where a film that grows is crowded and rough. Energies are electronic, with no zero-point energy unless they say so. The slab is Sc32Si32, with its lowest 32 atoms held, in a cell of 1.16 nm² by 25 Å, with a dipole correction. Its k-mesh is 2×2 shifted for structures and 3×3 for energies, which are extrapolated from a Gaussian smearing of 0.2 eV. Each energy had a search for lower electronic states. rev-vdW-DF2's also tested for a magnet, and the other methods have spin only where it found one. Wavenumbers are with the slab held still, so by the reduced mass the stretch of a bond to one of its atoms is too low, by up to about half where that atom is much the lighter. Reactants and products are each at their lowest found, and apart, from runs that aren't among those timed here. Free molecules and solids were relaxed in rev-vdW-DF2 too, in cells and meshes of their own, and each method has one cutoff for them and the slab. Atoms count as bonded within 1.22 times the sum of their covalent radii plus 0.1 Å, and hollows of different stacking aren't told apart.", "search": "The learned potential PET-MAD began 18 scans and 40 guesses with the bonds half made, and refined the lowest, which it also tried at 24 other places. Another learned potential climbed from 32 copies of the lowest tops. DFT tried 4 of the lowest paths, and a lower one may exist. Moves between sites and conformers are taken to be faster than the step. One calculator jumped between all these structures, which is the likely cause of any warning on its trajectory's energy.", "known_errors": ["Against 15 barriers of small molecules on Ru, Rh, Ir and NiAl, derived from measurements (three are those of functionals that match molecular beams, one of them RPBE), the mean absolute error was 0.41 eV (46% of the mean size) in rev-vdW-DF2, 0.50 (55%) in r²SCAN+rVV10, 0.35 (39%) in optB88-vdW and 0.16 (18%) in RPBE. On average rev-vdW-DF2 put the 7 from the gas 0.56 eV (77%) too low, the 5 splittings on the surface 0.29 eV (31%) too low and the 3 recombinations 0.28 eV (22%) too high. In rev-vdW-DF2, 29 differences between them of over 0.2 eV (0.87 on average) were 58% off, and 86% had the right sign. So rev-vdW-DF2 missed our pass mark (0.2 eV and 25%, with differences under 50% off and 85% right in sign). RPBE met it. Trends between faces are barely tested. No measured case had a halogen, a precursor or a large ligand, or was on Mo or a silicide.", "A random 162 steps were searched again on PET-MAD alone, about three times as hard and from another seed. In rev-vdW-DF2 its top was over 0.1 eV lower (about 14% of a typical barrier) in 24, and that much higher in 11. Only 10 of the lower ones were converged saddles that lead to the products, and those were at most 0.5 eV lower.", "As a test of the program alone, VASP made r²SCAN+rVV10 single points on the same structures for 1099 steps of smaller fragments without spin. Its barriers differed from our DFT code's by a mean 0.004 eV (0.6% of their mean size), and by at most 0.03."], "outcome": "The top is a saddle that was converged on DFT's forces, with a negative curvature along its mode. DFT relaxations from its two sides gave the structures before and after it. Those could stop at 0.05 eV/Å, so either may be a shelf and no true minimum.", "top_above_the_reactants_eV": {"rev-vdW-DF2": 0.72, "r²SCAN+rVV10": 0.8, "optB88-vdW": 0.72, "RPBE": 0.8, "range": "0.08 eV, 11% of their mean size (0.08 eV without RPBE)"}, "top_above_the_free_molecule_eV": {"rev-vdW-DF2": -1.02, "r²SCAN+rVV10": -1.05, "optB88-vdW": -1.09, "RPBE": -0.27, "range": "0.82 eV, 96% of their mean size (0.07 eV without RPBE)", "signs": "agree"}, "reaction_energy_eV": {"rev-vdW-DF2": 0.04, "r²SCAN+rVV10": 0.04, "optB88-vdW": 0.04, "RPBE": 0.3, "range": "0.26 eV, 248% of their mean size (0.00 eV without RPBE)", "signs": "agree"}, "rates": {"about": "By transition-state theory, at kT/h over the highest in free energy of the top and the two sides, with no tunnelling, diffusion or count of equivalent paths. Where two fragments meet, a constant is per site, and is to be multiplied by both coverages. The adsorbate's atoms vibrate harmonically on a rigid slab, with imaginary modes and those under 50 cm⁻¹ raised to that, which understates the entropy of what is loosely bound.", "°C": [200, 300, 400], "forward": {"rev-vdW-DF2_zero_point_change_to_the_top_eV": -0.14, "rev-vdW-DF2_prefactor_over_the_top_at_300_°C_per_s": "1.1e+13", "log10_rate_constant_per_s": {"rev-vdW-DF2": [6.8, 8.0, 8.8], "r²SCAN+rVV10": [6.0, 7.3, 8.2], "optB88-vdW": [6.8, 7.9, 8.8], "RPBE": [6.0, 7.3, 8.2], "range": [0.8, 0.7, 0.6], "range_without_RPBE": [0.8, 0.7, 0.6]}}, "backward": {"rev-vdW-DF2_zero_point_change_to_the_top_eV": -0.01, "rev-vdW-DF2_prefactor_over_the_top_at_300_°C_per_s": "1.5e+13", "log10_rate_constant_per_s": {"rev-vdW-DF2": [6.0, 7.3, 8.2], "r²SCAN+rVV10": [5.2, 6.7, 7.7], "optB88-vdW": [6.0, 7.3, 8.2], "RPBE": [7.9, 8.9, 9.5], "range": [2.7, 2.2, 1.8], "range_without_RPBE": [0.8, 0.6, 0.5]}}, "from_the_gas": {"about": "Of an ideal gas that is trapped at every collision, and then either leaves or takes this step, on 15 sites a nm².", "collisions_per_site_and_s_at_10_Pa": [12000.0, 11000.0, 10000.0], "log10_chance_per_collision": {"rev-vdW-DF2": [0.0, 0.0, 0.0], "r²SCAN+rVV10": [0.0, 0.0, 0.0], "optB88-vdW": [0.0, 0.0, 0.0], "RPBE": [-0.1, -0.4, -0.7], "range": [0.1, 0.4, 0.7], "range_without_RPBE": [0.0, 0.0, 0.0]}}}, "in_rev-vdW-DF2": {"apart": {"CH3NCH2*": "C to 2 Sc; N to 1 Sc", "CH3NCH*": "C to 2 Sc and 1 Si; N to 2 Sc", "H*": "H to 2 Sc"}, "along_the_path": {"before": {"eV_against_the_top_on_the_structures_mesh": -0.59, "parting_C1–H2_Å": 1.14, "bonded": "C to 2 Sc; N to 1 Sc"}, "top": {"eV_against_the_top_on_the_structures_mesh": 0.0, "parting_C1–H2_Å": 1.79, "bonded": "C to 2 Sc; H to 1 Sc; N to 1 Sc"}, "after": {"eV_against_the_top_on_the_structures_mesh": -0.24, "parting_C1–H2_Å": 2.84, "bonded": "C to 2 Sc; H to 2 Sc; N to 1 Sc"}}, "at_the_top": {"bonds_to_the_slab_Å": {"C1–Sc(s)": [2.24, 2.59], "H2–Sc(s)": [1.99], "N4–Sc(s)": [2.14]}, "own_bonds_Å": {"C1–H3": 1.13, "C1–N4": 1.32, "N4–C5": 1.46, "C5–H6": 1.1, "C5–H7": 1.1, "C5–H8": 1.1}, "bader_charge_e": -1.21, "bader_charges_e": {"C1": 0.16, "H2": -0.41, "H3": -0.03, "N4": -1.26, "C5": 0.34, "H6": -0.0, "H7": 0.0, "H8": -0.0}, "work_function_eV": {"clean": 2.93, "with_it": 3.02}, "d_band_centre_of_the_bonded_atoms_when_clean_eV": 1.38, "largest_move_of_a_slab_atom_Å": 0.27, "wavenumbers_cm-1": "725i 61 119 130 193 208 260 350 504 633 858 957 1073 1094 1146 1198 1351 1420 1425 1445 2650 2891 2943 2984", "structure_Å": "C1 0.00 0.00 1.77; H2 -0.14 -1.76 1.49; H3 0.82 -0.03 2.55; N4 -1.10 0.62 2.14; C5 -1.40 0.90 3.54; H6 -1.96 1.85 3.62; H7 -2.03 0.10 3.96; H8 -0.48 0.97 4.14; Sc(s) -1.46 1.46 0.20; Sc(s) 1.17 -1.06 0.17"}}, "notes": ["No barrier was sought between the gas and its adsorbed state."], "run_times": ["a search for a fragment's poses with the learned potential PET-MAD (72 atoms): 370 s on 16 vCPUs (AMD EPYC).", "a search for a step's saddles with the learned potential PET-MAD (72 atoms): 947 s on 16 vCPUs (Intel Xeon).", "rev-vdW-DF2 search for a saddle and its ends in our DFT code, with the learned potential PET-MAD choosing the steps, 2 runs (72 atoms): 710 to 1,351 s each on 16 vCPUs (AMD EPYC, Intel Xeon).", "rev-vdW-DF2 relaxation of a slab in our DFT code (64 atoms): 66 s on 16 vCPUs (Intel Xeon).", "rev-vdW-DF2 single point on a slab in our DFT code, with a search for lower electronic states, 3 runs (64 to 72 atoms): 26 to 505 s each on 16 vCPUs (AMD EPYC, Intel Xeon).", "r²SCAN+rVV10 single point on a slab in our DFT code, with a search for lower electronic states, 2 runs (64 to 72 atoms): 99 to 192 s each on 16 vCPUs (AMD EPYC).", "optB88-vdW single point on a slab in our DFT code, with a search for lower electronic states, 2 runs (64 to 72 atoms): 34 to 56 s each on 16 vCPUs (AMD EPYC).", "RPBE single point on a slab in our DFT code, with a search for lower electronic states, 2 runs (64 to 72 atoms): 48 to 69 s each on 16 vCPUs (Intel Xeon).", "searches for saddles and their ends with a learned potential, and not DFT (72 atoms): 23 s on one shared H100.", "rev-vdW-DF2 force constants of an adsorbate by finite differences in our DFT code, 2 runs (72 atoms): 307 to 595 s each on 16 vCPUs (AMD EPYC, Intel Xeon)."]}